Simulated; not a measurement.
{"formula": "Cs3Mg2H7", "space_group": "I4/mmm", "property": "band gap", "method": {"name": "HSE06, without phonons or spin–orbit coupling, but for the values that name the coupling", "program": "dft", "known_error": "In our tests on 150 semiconductors to which it gave 1 to 4 eV, HSE06 missed the measured gap by 0.3 eV on average, and was up to about 1 eV too narrow in ionic ones."}, "notes": ["HSE06's band edges were sought on its k-mesh, at points where the ground state's bands lie at or near their edges, and where its own levels pointed to a narrower gap. So a place that symmetry doesn't fix is usually taken from those bands, and is only rough.", "Coordinates of k are in the reciprocal axes of the conventional cell."], "values": {"band_gap_eV": 3.84, "gap_type": "indirect", "valence_top_at": "near k = (0.45, 0, 0)", "conduction_bottom_at": "zone-boundary point k = (0.5, 0.5, 0.5)", "least_direct_gap_eV": 4.45, "least_direct_gap_at": "zone-boundary point k = (0.5, 0, 0.5)", "band_gap_with_spin_orbit_eV": 3.83}, "structure": {"cell": {"a": 4.271, "c": 23.294}, "sites": [["Cs", "2a", 0, 0, 0], ["Cs", "4e", 0, 0, 0.1841], ["Mg", "4e", 0, 0, 0.4093], ["H", "2b", 0, 0, 0.5], ["H", "4e", 0, 0, 0.3262], ["H", "8g", 0, 0.5, 0.0916]], "relaxed_in": "r²SCAN", "starting_structure": "a calculated one, made by putting other elements into a structure from the Materials Project or the Crystallography Open Database and relaxing it with the learned potential PET-OMat"}, "ground_state": {"method": "r²SCAN", "program": "dft", "energy_above_hull_meV_per_atom": 35, "band_gap_eV": 3.44, "magnetic_order": "none"}, "notes_on_the_results": {"notes": ["The gap with spin–orbit coupling is HSE06's, less the 0.01 eV that the coupling takes from the gap in r²SCAN on this structure."]}, "run_times": {"this_property": ["HSE06 single point with band energies (12 atoms, 25 k-points, bands at 7 k-points): 7 s on 16 vCPUs (AMD EPYC).", "r²SCAN+SOC single point with band energies (12 atoms, 49 k-points, with a search for the band edges over many further k-points): 9 s on 16 vCPUs (Intel Xeon).", "Together these used 4.3 vCPU-minutes.", "Of these, the runs added for a study of the band edges with spin–orbit coupling (methods run: r²SCAN+SOC) used 2.4 vCPU-minutes.", "A calculation may also rest on runs that weren't added for it."]}}